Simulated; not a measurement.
{"material": "Si/Si₀.₁₂₅Ge₀.₈₄₃₇₅Sn₀.₀₃₁₂₅ on Si(110)", "family": "junctions of silicon, germanium and tin", "design": {"substrate": "Si", "face": "110", "first": "Si", "second": "Si0.125Ge0.84375Sn0.03125"}, "junction": "Si/Si₀.₁₂₅Ge₀.₈₄₃₇₅Sn₀.₀₃₁₂₅ on Si(110)", "substrate": "Si", "face": "110", "method": "VASP 6.6.1. Each layer is strained to the substrate's lattice and relaxed in r²SCAN+rVV10. Its band edges are HSE06's, plus the shift that spin–orbit coupling gives the valence edge in r²SCAN. A superlattice of the two, relaxed in r²SCAN, lines them up. An alloy's conduction edge is the centre of its lowest unfolded valley. In the second layer, high levels have a lower weight in that centre, which falls to nothing between 1.2 and 1.6 eV above the mean energy of the lower half of the valley's weight. An alloy's valence edge comes from the centre of its cell's three top levels, split again by the standard three-band formula, with its parents' calculated splitting under this strain and the cell's own strength of spin–orbit coupling. In the second layer, r²SCAN mixes the top of the valence band with conduction levels, so the spin–orbit shift is instead the three-band formula's, with a strength that is interpolated in composition between r²SCAN runs of layers in which the bands don't mix.", "check_against_measurements": {"summary": "Against 19 measured junctions on (001), the barrier for holes missed by 0.10 eV on average, which passed narrowly. Most were measured by only one laboratory each, 17 have pure silicon as one side, and only three differ in tin, by up to 10%. The four barriers for electrons all join silicon to alloys with at most 35% germanium, so those in germanium-rich or tin alloys are unchecked, as are junctions of germanium with its tin alloys, the (110) face and the gaps.", "properties": {"barrier for holes": {"bar": "met", "least_change_taken_as_resolved": "0.2 eV"}, "barrier for electrons": {"bar": "missed, with only four measured junctions against the six needed, though those were 0.05 eV off on average", "least_change_taken_as_resolved": "0.2 eV"}}}, "limits": "The atoms are at rest and the interfaces abrupt. Each layer is taken as coherent and uniform, whether or not it could be grown so. This method's gaps are mostly too small, by up to about 0.3 eV in cubic III–V compounds, 0.5 in cubic II–VI ones and 0.9 in ZnO, so it can close a narrow gap that is really open. Against the centre of the top levels in cells of 256 atoms, in r²SCAN without spin–orbit coupling, an alloy's valence edge was mostly within 0.04 eV, but up to 0.12 too low in alloys of very unlike anions, whose highest, partly localised level lay up to 0.18 above it. The small cell also mixes the valleys, so the conduction edge can lie 0.3 eV or more above the cell's lowest level, and is then uncertain by about 0.1. The interpolated coupling is only approximate, above all where the valence and conduction bands come close in HSE06 too. The three-band formula leaves out any real mixing of those bands under strain. The second layer's conduction edge, and so its gap and the barrier for electrons, are less sure than usual, since its small cell's low symmetry splits the lowest valley, which isn't allowed for here, and tends to put that edge too low. The check against measurements was made without the lower weight of high levels or the interpolated coupling, so it doesn't test those steps.", "definition": "A barrier is the step in energy that a carrier meets in passing from the first layer into the second, as the mean of the superlattice's two interfaces. For electrons it is the second layer's conduction edge less the first's, and for holes the first layer's valence edge less the second's.", "barriers_eV": {"HSE06": {"electrons": 0.018, "holes": -0.966}, "HSE06 with spin–orbit coupling": {"electrons": 0.018, "holes": -1.018}}, "alignment_as_calculated": "of type II, with electrons in the first layer and holes in the second, whose edges lie 0.10 eV apart (within the method's error of touching), though its smaller barrier is near enough to zero for the method's error to change the type", "first_layer": {"material": "Si", "cell": "four atoms", "unstrained_a_by_Vegards_law_A": 5.432, "mean_strain_in_plane_percent": 0.0, "strain_along_growth_axis_percent": -0.0, "mean_tensile_stress_in_plane_GPa": 0.0, "mean_bond_lengths_A": {"Si–Si": 2.352}, "band_gap_eV": {"HSE06": 1.138, "HSE06 with spin–orbit coupling": 1.123}, "HSE06_valleys_above_conduction_edge_eV": {"Δ": [-0.0, -0.0, 0.0], "X": [0.15, 0.15, 0.15], "L": [1.1, 1.1, 1.1, 1.1], "Γ": [2.18]}, "r2SCAN_splitting_of_top_two_valence_bands_eV": 0.0, "structure_before_relaxing": {"cell_A": [[3.841, 0.0, 0.0], [0.0, 5.432, 0.0], [0.0, 0.0, 3.841]], "symbols": ["Si", "Si", "Si", "Si"], "positions_A": [[0.0, 0.0, 0.96], [0.0, 1.358, 2.881], [1.92, 2.716, 2.881], [1.92, 4.074, 0.96]]}, "structure_after_relaxing": {"cell_A": [[3.841, 0.0, 0.0], [0.0, 5.432, 0.0], [0.0, 0.0, 3.841]], "symbols": ["Si", "Si", "Si", "Si"], "positions_A": [[0.0, 0.0, 0.96], [0.0, 1.358, 2.881], [1.92, 2.716, 2.881], [1.92, 4.074, 0.96]]}}, "second_layer": {"material": "Si0.125Ge0.84375Sn0.03125", "cell": "one special quasirandom structure of 32 atoms", "unstrained_a_by_Vegards_law_A": 5.651, "mean_strain_in_plane_percent": -3.88, "strain_along_growth_axis_percent": 2.1, "mean_tensile_stress_in_plane_GPa": -7.4, "mean_bond_lengths_A": {"Ge–Ge": 2.405, "Ge–Sn": 2.526, "Si–Ge": 2.366, "Si–Si": 2.364}, "band_gap_eV": {"HSE06": 0.191, "HSE06 with spin–orbit coupling": 0.123}, "HSE06_valleys_above_conduction_edge_eV": {"X": [0.76, 0.74, 0.0], "Δ": [0.62, 0.62, 0.06], "L": [1.07, 1.06, 0.27, 0.28], "Γ": [1.0]}, "splitting_of_top_two_valence_bands_by_the_three_band_formula_eV": 0.163, "small_cells_own_highest_level_above_the_valence_edge_without_the_coupling_eV": 0.015, "structure_before_relaxing": {"cell_A": [[7.682, 0.0, 0.0], [0.0, 10.864, 0.0], [0.0, 0.0, 8.184]], "symbols": ["Si", "Ge", "Ge", "Ge", "Ge", "Ge", "Ge", "Ge", "Si", "Ge", "Si", "Ge", "Ge", "Ge", "Ge", "Si", "Sn", "Ge", "Ge", "Ge", "Ge", "Ge", "Ge", "Ge", "Ge", "Ge", "Ge", "Ge", "Ge", "Ge", "Ge", "Ge"], "positions_A": [[0.0, 0.0, 1.023], [0.0, 1.358, 3.069], [1.92, 2.716, 3.069], [1.92, 4.074, 1.023], [0.0, 0.0, 5.115], [0.0, 1.358, 7.161], [1.92, 2.716, 7.161], [1.92, 4.074, 5.115], [0.0, 5.432, 1.023], [0.0, 6.79, 3.069], [1.92, 8.148, 3.069], [1.92, 9.506, 1.023], [0.0, 5.432, 5.115], [0.0, 6.79, 7.161], [1.92, 8.148, 7.161], [1.92, 9.506, 5.115], [3.841, 0.0, 1.023], [3.841, 1.358, 3.069], [5.762, 2.716, 3.069], [5.762, 4.074, 1.023], [3.841, 0.0, 5.115], [3.841, 1.358, 7.161], [5.762, 2.716, 7.161], [5.762, 4.074, 5.115], [3.841, 5.432, 1.023], [3.841, 6.79, 3.069], [5.762, 8.148, 3.069], [5.762, 9.506, 1.023], [3.841, 5.432, 5.115], [3.841, 6.79, 7.161], [5.762, 8.148, 7.161], [5.762, 9.506, 5.115]]}, "structure_after_relaxing": {"cell_A": [[7.682, 0.0, 0.0], [0.0, 10.864, 0.0], [0.0, 0.0, 8.159]], "symbols": ["Si", "Ge", "Ge", "Ge", "Ge", "Ge", "Ge", "Ge", "Si", "Ge", "Si", "Ge", "Ge", "Ge", "Ge", "Si", "Sn", "Ge", "Ge", "Ge", "Ge", "Ge", "Ge", "Ge", "Ge", "Ge", "Ge", "Ge", "Ge", "Ge", "Ge", "Ge"], "positions_A": [[0.009, -0.002, 1.023], [0.003, 1.298, 3.031], [1.891, 2.763, 3.069], [1.899, 4.068, 1.02], [0.029, 0.003, 5.095], [0.009, 1.292, 7.167], [1.892, 2.764, 7.129], [1.893, 4.069, 5.099], [0.009, 5.457, 1.025], [0.031, 6.749, 3.045], [1.897, 8.168, 3.092], [1.819, 9.4, 1.05], [0.002, 5.481, 5.097], [0.007, 6.727, 7.158], [1.898, 8.176, 7.106], [1.907, 9.458, 5.072], [3.834, 0.044, 1.022], [3.839, 1.412, 3.158], [5.791, 2.76, 3.072], [5.784, 4.078, 1.023], [3.809, -0.012, 5.093], [3.833, 1.404, 7.038], [5.79, 2.755, 7.128], [5.788, 4.074, 5.098], [3.833, 5.472, 1.026], [3.811, 6.8, 3.064], [5.784, 8.151, 3.065], [5.864, 9.43, 1.018], [3.838, 5.457, 5.096], [3.835, 6.777, 7.138], [5.784, 8.149, 7.132], [5.771, 9.476, 5.099]]}}, "superlattice_before_relaxing": {"cell_A": [[7.682, 0.0, 0.0], [0.0, 10.864, 0.0], [0.0, 0.0, 31.683]], "symbols": ["Si", "Si", "Si", "Si", "Si", "Si", "Si", "Si", "Si", "Si", "Si", "Si", "Si", "Si", "Si", "Si", "Si", "Si", "Si", "Si", "Si", "Si", "Si", "Si", "Si", "Si", "Si", "Si", "Si", "Si", "Si", "Si", "Si", "Si", "Si", "Si", "Si", "Si", "Si", "Si", "Si", "Si", "Si", "Si", "Si", "Si", "Si", "Si", "Si", "Si", "Si", "Si", "Si", "Si", "Si", "Si", "Si", "Si", "Si", "Si", "Si", "Si", "Si", "Si", "Si", "Ge", "Ge", "Ge", "Ge", "Ge", "Ge", "Ge", "Si", "Ge", "Si", "Ge", "Ge", "Ge", "Ge", "Si", "Sn", "Ge", "Ge", "Ge", "Ge", "Ge", "Ge", "Ge", "Ge", "Ge", "Ge", "Ge", "Ge", "Ge", "Ge", "Ge", "Si", "Ge", "Ge", "Ge", "Ge", "Ge", "Ge", "Ge", "Si", "Ge", "Si", "Ge", "Ge", "Ge", "Ge", "Si", "Sn", "Ge", "Ge", "Ge", "Ge", "Ge", "Ge", "Ge", "Ge", "Ge", "Ge", "Ge", "Ge", "Ge", "Ge", "Ge"], "positions_A": [[0.0, 0.0, 0.96], [0.0, 1.358, 2.881], [1.92, 2.716, 2.881], [1.92, 4.074, 0.96], [0.0, 0.0, 4.801], [0.0, 1.358, 6.722], [1.92, 2.716, 6.722], [1.92, 4.074, 4.801], [0.0, 0.0, 8.642], [0.0, 1.358, 10.563], [1.92, 2.716, 10.563], [1.92, 4.074, 8.642], [0.0, 0.0, 12.483], [0.0, 1.358, 14.404], [1.92, 2.716, 14.404], [1.92, 4.074, 12.483], [0.0, 5.432, 0.96], [0.0, 6.79, 2.881], [1.92, 8.148, 2.881], [1.92, 9.506, 0.96], [0.0, 5.432, 4.801], [0.0, 6.79, 6.722], [1.92, 8.148, 6.722], [1.92, 9.506, 4.801], [0.0, 5.432, 8.642], [0.0, 6.79, 10.563], [1.92, 8.148, 10.563], [1.92, 9.506, 8.642], [0.0, 5.432, 12.483], [0.0, 6.79, 14.404], [1.92, 8.148, 14.404], [1.92, 9.506, 12.483], [3.841, 0.0, 0.96], [3.841, 1.358, 2.881], [5.762, 2.716, 2.881], [5.762, 4.074, 0.96], [3.841, 0.0, 4.801], [3.841, 1.358, 6.722], [5.762, 2.716, 6.722], [5.762, 4.074, 4.801], [3.841, 0.0, 8.642], [3.841, 1.358, 10.563], [5.762, 2.716, 10.563], [5.762, 4.074, 8.642], [3.841, 0.0, 12.483], [3.841, 1.358, 14.404], [5.762, 2.716, 14.404], [5.762, 4.074, 12.483], [3.841, 5.432, 0.96], [3.841, 6.79, 2.881], [5.762, 8.148, 2.881], [5.762, 9.506, 0.96], [3.841, 5.432, 4.801], [3.841, 6.79, 6.722], [5.762, 8.148, 6.722], [5.762, 9.506, 4.801], [3.841, 5.432, 8.642], [3.841, 6.79, 10.563], [5.762, 8.148, 10.563], [5.762, 9.506, 8.642], [3.841, 5.432, 12.483], [3.841, 6.79, 14.404], [5.762, 8.148, 14.404], [5.762, 9.506, 12.483], [0.009, 10.862, 16.387], [0.003, 1.298, 18.395], [1.891, 2.763, 18.433], [1.899, 4.068, 16.384], [0.029, 0.003, 20.459], [0.009, 1.292, 22.531], [1.892, 2.764, 22.493], [1.893, 4.069, 20.463], [0.009, 5.457, 16.389], [0.031, 6.749, 18.409], [1.897, 8.168, 18.456], [1.819, 9.4, 16.414], [0.002, 5.481, 20.461], [0.007, 6.727, 22.522], [1.898, 8.176, 22.47], [1.907, 9.458, 20.436], [3.834, 0.044, 16.386], [3.839, 1.412, 18.522], [5.791, 2.76, 18.436], [5.784, 4.078, 16.387], [3.809, 10.852, 20.457], [3.833, 1.404, 22.402], [5.79, 2.755, 22.492], [5.788, 4.074, 20.462], [3.833, 5.472, 16.39], [3.811, 6.8, 18.428], [5.784, 8.151, 18.429], [5.864, 9.43, 16.382], [3.838, 5.457, 20.46], [3.835, 6.777, 22.502], [5.784, 8.149, 22.496], [5.771, 9.476, 20.463], [0.009, 10.862, 24.546], [0.003, 1.298, 26.554], [1.891, 2.763, 26.593], [1.899, 4.068, 24.544], [0.029, 0.003, 28.618], [0.009, 1.292, 30.69], [1.892, 2.764, 30.653], [1.893, 4.069, 28.623], [0.009, 5.457, 24.549], [0.031, 6.749, 26.569], [1.897, 8.168, 26.615], [1.819, 9.4, 24.574], [0.002, 5.481, 28.621], [0.007, 6.727, 30.681], [1.898, 8.176, 30.629], [1.907, 9.458, 28.595], [3.834, 0.044, 24.546], [3.839, 1.412, 26.682], [5.791, 2.76, 26.595], [5.784, 4.078, 24.546], [3.809, 10.852, 28.616], [3.833, 1.404, 30.561], [5.79, 2.755, 30.651], [5.788, 4.074, 28.621], [3.833, 5.472, 24.549], [3.811, 6.8, 26.587], [5.784, 8.151, 26.588], [5.864, 9.43, 24.541], [3.838, 5.457, 28.619], [3.835, 6.777, 30.661], [5.784, 8.149, 30.656], [5.771, 9.476, 28.622]]}, "superlattice_after_relaxing": {"cell_A": [[7.682, 0.0, 0.0], [0.0, 10.864, 0.0], [0.0, 0.0, 31.683]], "symbols": ["Si", "Si", "Si", "Si", "Si", "Si", "Si", "Si", "Si", "Si", "Si", "Si", "Si", "Si", "Si", "Si", "Si", "Si", "Si", "Si", "Si", "Si", "Si", "Si", "Si", "Si", "Si", "Si", "Si", "Si", "Si", "Si", "Si", "Si", "Si", "Si", "Si", "Si", "Si", "Si", "Si", "Si", "Si", "Si", "Si", "Si", "Si", "Si", "Si", "Si", "Si", "Si", "Si", "Si", "Si", "Si", "Si", "Si", "Si", "Si", "Si", "Si", "Si", "Si", "Si", "Ge", "Ge", "Ge", "Ge", "Ge", "Ge", "Ge", "Si", "Ge", "Si", "Ge", "Ge", "Ge", "Ge", "Si", "Sn", "Ge", "Ge", "Ge", "Ge", "Ge", "Ge", "Ge", "Ge", "Ge", "Ge", "Ge", "Ge", "Ge", "Ge", "Ge", "Si", "Ge", "Ge", "Ge", "Ge", "Ge", "Ge", "Ge", "Si", "Ge", "Si", "Ge", "Ge", "Ge", "Ge", "Si", "Sn", "Ge", "Ge", "Ge", "Ge", "Ge", "Ge", "Ge", "Ge", "Ge", "Ge", "Ge", "Ge", "Ge", "Ge", "Ge"], "positions_A": [[0.0, -0.012, 0.978], [-0.0, 1.366, 2.88], [1.919, 2.717, 2.888], [1.921, 4.088, 0.984], [0.0, 0.002, 4.799], [0.001, 1.36, 6.721], [1.92, 2.72, 6.718], [1.92, 4.08, 4.802], [0.001, 0.002, 8.643], [0.001, 1.36, 10.565], [1.925, 2.712, 10.552], [1.921, 4.077, 8.638], [-0.0, -0.001, 12.488], [0.003, 1.344, 14.418], [1.893, 2.734, 14.363], [1.909, 4.089, 12.455], [0.001, 5.423, 0.977], [-0.001, 6.793, 2.883], [1.92, 8.142, 2.87], [1.923, 9.521, 0.966], [0.001, 5.435, 4.8], [0.001, 6.792, 6.718], [1.92, 8.15, 6.716], [1.921, 9.508, 4.791], [0.001, 5.438, 8.64], [0.001, 6.812, 10.55], [1.927, 8.158, 10.566], [1.923, 9.51, 8.638], [0.0, 5.434, 12.446], [0.002, 6.745, 14.386], [1.897, 8.109, 14.395], [1.918, 9.51, 12.498], [3.841, -0.01, 1.005], [3.842, 1.371, 2.893], [5.763, 2.72, 2.88], [5.761, 4.085, 0.967], [3.842, 0.002, 4.798], [3.841, 1.365, 6.709], [5.764, 2.72, 6.717], [5.763, 4.08, 4.799], [3.842, 0.002, 8.615], [3.842, 1.35, 10.529], [5.759, 2.712, 10.555], [5.763, 4.078, 8.639], [3.843, -0.0, 12.446], [3.841, 1.467, 14.261], [5.791, 2.736, 14.381], [5.775, 4.085, 12.464], [3.839, 5.423, 0.973], [3.842, 6.793, 2.881], [5.762, 8.144, 2.885], [5.759, 9.522, 0.988], [3.841, 5.434, 4.8], [3.841, 6.793, 6.72], [5.763, 8.149, 6.719], [5.762, 9.509, 4.8], [3.841, 5.435, 8.642], [3.842, 6.792, 10.565], [5.757, 8.157, 10.556], [5.761, 9.511, 8.634], [3.843, 5.428, 12.485], [3.842, 6.807, 14.39], [5.787, 8.108, 14.372], [5.766, 9.508, 12.482], [0.009, 10.875, 16.366], [0.004, 1.289, 18.389], [1.892, 2.762, 18.418], [1.898, 4.057, 16.355], [0.03, 0.001, 20.457], [0.008, 1.287, 22.531], [1.892, 2.759, 22.494], [1.891, 4.062, 20.457], [0.008, 5.467, 16.368], [0.031, 6.747, 18.402], [1.897, 8.172, 18.461], [1.814, 9.384, 16.407], [0.0, 5.48, 20.458], [0.006, 6.724, 22.526], [1.898, 8.174, 22.475], [1.906, 9.453, 20.443], [3.832, 0.048, 16.341], [3.836, 1.396, 18.506], [5.789, 2.753, 18.429], [5.785, 4.068, 16.376], [3.808, 10.85, 20.459], [3.832, 1.393, 22.417], [5.789, 2.749, 22.494], [5.787, 4.065, 20.459], [3.835, 5.481, 16.373], [3.809, 6.796, 18.422], [5.782, 8.155, 18.417], [5.867, 9.415, 16.351], [3.837, 5.452, 20.456], [3.834, 6.772, 22.499], [5.782, 8.149, 22.498], [5.771, 9.472, 20.459], [0.008, 10.86, 24.547], [0.002, 1.295, 26.554], [1.885, 2.769, 26.609], [1.899, 4.063, 24.548], [0.031, 0.001, 28.615], [0.007, 1.31, 30.672], [1.924, 2.745, 30.696], [1.903, 4.056, 28.657], [0.008, 5.45, 24.554], [0.032, 6.723, 26.587], [1.891, 8.157, 26.615], [1.818, 9.397, 24.58], [0.002, 5.48, 28.666], [0.006, 6.784, 30.7], [1.926, 8.218, 30.641], [1.912, 9.453, 28.587], [3.832, 0.048, 24.583], [3.838, 1.423, 26.729], [5.796, 2.765, 26.608], [5.783, 4.073, 24.55], [3.807, 10.855, 28.665], [3.834, 1.299, 30.707], [5.757, 2.734, 30.677], [5.776, 4.064, 28.646], [3.832, 5.469, 24.548], [3.81, 6.797, 26.585], [5.79, 8.14, 26.597], [5.863, 9.425, 24.551], [3.836, 5.462, 28.62], [3.834, 6.759, 30.676], [5.755, 8.192, 30.692], [5.767, 9.473, 28.628]]}, "run_times": ["r²SCAN+rVV10 relaxation of a strained layer in VASP, 2 runs (4 to 32 atoms): 40 to 1,538 s each on 16 vCPUs (Intel Xeon).", "r²SCAN and HSE06 levels of a strained layer in VASP, 2 runs (4 to 32 atoms): 31 to 3,692 s each on 16 vCPUs (AMD EPYC, Intel Xeon).", "r²SCAN levels of a strained layer, without and with spin–orbit coupling, in VASP, 2 runs (4 to 32 atoms): 21 to 821 s each on 16 vCPUs (AMD EPYC, Intel Xeon).", "r²SCAN relaxation of the superlattice in VASP (128 atoms): 1,407 s on 60 vCPUs (AMD EPYC)."]}